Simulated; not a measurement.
{"property": "core-level binding energies and their shifts (XPS)", "surface": "dried amorphous SiO₂, with strained, exposed Si and 1.4 free OH per nm²", "species": "SiH2(NEt2)2 (bis(diethylamino)silane), after a reaction on the surface. It is split into C4H12NSi (bonded to the surface's O) and C4H10N (bonded to the surface's Si). Within the adsorbate 1 Si–N bond opened. Within the slab 1 Si–O bond opened.", "structure_from": "r²SCAN+rVV10 in our DFT code relaxed it, after a search with a learned potential. That search was for the whole adsorbate and met this product on the way, so other products may lie lower, and the barrier to it wasn't calculated.", "series": ["Core levels of the products of the adsorption of the disubstituted silanes, SiH2X2, on dried amorphous SiO₂, with strained, exposed Si and 1.4 free OH per nm², changing the group X", "Core levels of the products of the adsorption of SiH2(NEt2)2 on amorphous SiO₂, changing how the surface is ended"], "slab": "The slab was cut from a glass that the learned potential PET-MAD-S 1.6 quenched from the melt, and that r²SCAN+rVV10 relaxed to zero stress. Its lower part is held, and the cut bonds there are capped with H or OH. That potential chose which silanols to condense, and annealed the top, and r²SCAN+rVV10 then chose among several forms. Here its cell has 58 O, 30 Si, 30 H, 8 C and 2 N in all, on 1.45 nm², which makes 0.69 of the added species per nm². This is one patch of 1.5 nm² of one glass, whose sites differ from each other and from other patches'. It has strained small rings, and hollows about 5 Å deep. Its two silanols are a vicinal pair, with no hydrogen bond. One top Si is strongly flattened, and may be unusually reactive. The clean face is metastable, as a rearranged form of a slab of 95 atoms lies about 2.4 eV lower in r²SCAN+rVV10.", "definition": "A binding energy is the energy that takes one electron out of that atom's core shell, with the other electrons relaxed and the nuclei held, as in the main line of an X-ray photoelectron spectrum (XPS). It counts from the clean face's vacuum level, with the substrate's own lines held where they are on the clean face, as spectra are aligned in practice. A measured spectrum counts from the sample's Fermi level, and so lies several eV lower, so it's the distances between the lines here, the substrate's included, that compare with one. A shift is this line less the other, so that a positive one is a higher binding energy. Its initial-state part is the change in the depth of the shell's Kohn–Sham level without a hole, and its final-state part is the rest, which is negative where the hole is better screened. Satellites, multiplets and vibrations are left out.", "method": "Plane-wave PAW DFT in VASP 6.6.1, in r²SCAN, HSE06 and PBEsol, all on that one structure, with a cutoff of 450 eV, real-space projectors, Gaussian smearing of 0.05 eV, the Γ point, and the Coulomb kernel cut off across the vacuum. The PAW files are O, Si_GW, H, C and N_GW. Each energy is the difference of two self-consistent total energies, with and without the hole (ΔSCF). The hole is spherical and has no spin, and the rest of the core is frozen. The runs have no spin. The electron leaves the slab. Our own classical correction turns the thin slab, with a hole in every cell, into a thick solid with one hole. It treats the hole as a charge in a layered dielectric (after Komsa and Pasquarello, Phys. Rev. Lett. 110, 095505, 2013), whose permittivity is the slab's own answer to a field in r²SCAN. With a hole the bands' fillings are held, with few or no empty bands, so VASP's warnings of too few bands and of their order are expected. The energy is minimised until a step gains under 3 meV, or for at most 16 steps (twice, if those still gain over 30), in PBEsol from the ground state's orbitals, and then in each other functional from the last one's. That aims at the state which grows out of the ground state, though where the hole pulls an empty level down, electrons can drift into it. Charges are Bader's, from critic2, and count the hole's own. They're only a rough guide to a shift, since a hole makes its atom's basin swell, and the border between two atoms of one element moves easily. So a species' gain of Bader electrons overstates what the hole draws from the slab, most of all where its atom is bonded to the surface. A bond here is a distance within about 0.4 Å of the sum of two covalent radii. For H that is 0.3 Å, so a line's fragment may be named without an H that bridges to the surface.", "scale": "The calculation gives only differences, so each functional is made to match one measured line of each element, which no shift depends on: Si 2p3/2 at 107.1 eV in SiH4 gas (our estimate from the 107.3 eV that Ozaki et al., 2016 give for Si 2p, which we take for the doublet's centre); N 1s at 405.52 eV in NH3 gas (as given by Jana and Herbert, 2023); C 1s at 290.84 eV in CH4 gas (as given by Wang and Chong, 2025); O 1s at 539.9 eV in H2O gas (as given by Ozaki et al., 2016).", "known_errors": "Our lab check was on OH, water and small molecules on oxides, half of them on TiO₂. r²SCAN missed 14 measured shifts between two lines of one element in one sample by 0.30 eV on average, or 11% of their mean size (HSE06 by 0.31 eV and PBEsol by 0.29 eV), and by 1.1 at most, and had the right sign in 14 of the 14 of 0.2 eV or more. It missed 4 distances between lines of unlike elements by 0.34 eV on average, or 0.16% (HSE06 by 0.26 eV and PBEsol by 0.53 eV), and by 0.5 at most. That met our own marks. It had no case like this one, with such a species on this sort of substrate, so these values' errors may be larger. On the molecules by which we chose the PAW files, r²SCAN's shifts differed on average from those of all-electron PySCF, whose whole core relaxes, by 0.18 eV for Si (7%; 6 molecules; 0.11 eV in the final-state part alone), 0.04 eV for N (1%; 8 molecules; 0.02 eV in the final-state part alone), 0.05 eV for C (1%; 10 molecules; 0.03 eV in the final-state part alone) and 0.03 eV for O (2%; 8 molecules; 0.05 eV in the final-state part alone). In tests on a few insulators and semiconductors, a line moved by 0.03 eV on average and 0.16 at most with the holes twice as far apart, at the same coverage (21 holes, in PBEsol); by 0.03 eV on average and 0.10 at most with a thicker slab (9 holes, in PBEsol); by 0.01 eV on average and 0.08 at most with a finer k-mesh (15 holes, in PBEsol); by 0.03 eV on average and 0.13 at most with a cutoff of 600 eV and exact projectors (9 holes, in r²SCAN). Between our thin slabs of one compound, the distance of the substrate's own lines from each other varies by up to about 0.4 eV (0.7 in SrTiO₃). No shift of a surface species from a free molecule was checked against measurements, and such a one also has the error of the face's vacuum level. The lines are for this coverage, and include the field of the species in the other cells. In three PBEsol tests outside metals, a quarter of the coverage moved a line by 0.14 to 0.37 eV, or 14 to 27% of the species' change to the vacuum level. A line also depends on its structure: bonds 0.02 Å shorter moved one molecule's Hf 4f by 0.22 eV.", "substrate": {"about": "Its own lines are of a hole on one atom near the clean slab's middle, which is only 5 Å under its outermost atoms, moved by their initial-state shifts to the mean of that element's atoms there.", "binding_energy_eV": {"Si 2p3/2": {"r²SCAN": 108.81, "HSE06": 108.85, "PBEsol": 108.57}, "O 1s": {"r²SCAN": 538.17, "HSE06": 538.16, "PBEsol": 538.18}}, "standard_deviation_of_those_atoms'_levels_in_r²SCAN_eV": {"Si": 0.18, "O": 0.16}, "electronic_permittivity_in_the_slab's_middle_in_r²SCAN": 2.3, "change_of_the_vacuum_level_from_the_clean_face's_in_r²SCAN_eV": -0.8}, "lines": [{"line": "Si 2p3/2", "atom": "Si1", "which_is": "Si in C4H12NSi, bonded to 2 H and N, and to O of the surface", "atoms_like_it_with_itself": 1, "bond_lengths_ang": {"H": [1.48, 1.48], "N": [1.75], "surface O": [1.62]}, "height_over_the_clean_face's_outermost_heavy_atom_ang": -0.2, "binding_energy_eV": {"r²SCAN": 107.24, "HSE06": 107.27, "PBEsol": 107.11}, "shifts": [{"from": "the substrate's own line", "eV": {"r²SCAN": -1.57, "HSE06": -1.58, "PBEsol": -1.46}, "initial-state_part_in_r²SCAN_eV": -1.28, "final-state_part_in_r²SCAN_eV": -0.29}, {"from": "free SiH2(NEt2)2's Si bonded to 2 H and 2 N", "eV": {"r²SCAN": 1.12, "HSE06": 1.11, "PBEsol": 1.05}, "initial-state_part_in_r²SCAN_eV": 1.66, "final-state_part_in_r²SCAN_eV": -0.54}], "in_r²SCAN": {"bader_charge_without_and_with_the_hole_e": [2.9, 2.5], "species'_gain_of_bader_electrons_with_the_hole": 0.23, "correction_for_the_hole's_images_already_included_eV": 2.32}}, {"line": "N 1s", "atom": "N2", "which_is": "N in C4H10N, bonded to 2 C, and to Si of the surface", "atoms_like_it_with_itself": 1, "bond_lengths_ang": {"C": [1.46, 1.47], "surface Si": [1.68]}, "height_over_the_clean_face's_outermost_heavy_atom_ang": 0.1, "binding_energy_eV": {"r²SCAN": 403.89, "HSE06": 403.98, "PBEsol": 404.03}, "shifts": [{"from": "free SiH2(NEt2)2's N bonded to 2 C and Si", "eV": {"r²SCAN": 0.35, "HSE06": 0.4, "PBEsol": 0.33}, "initial-state_part_in_r²SCAN_eV": 0.9, "final-state_part_in_r²SCAN_eV": -0.55}], "in_r²SCAN": {"bader_charge_without_and_with_the_hole_e": [-1.6, -1.35], "species'_gain_of_bader_electrons_with_the_hole": 0.17, "correction_for_the_hole's_images_already_included_eV": 2.33}}, {"line": "C 1s", "atom": "C3", "which_is": "C in C4H10N, bonded to 2 H, N and C", "atoms_like_it_with_itself": 2, "bond_lengths_ang": {"H": [1.09, 1.09], "N": [1.47], "C": [1.52]}, "height_over_the_clean_face's_outermost_heavy_atom_ang": 1.0, "binding_energy_eV": {"r²SCAN": 291.21, "HSE06": 291.25, "PBEsol": 291.2}, "shifts": [{"from": "free SiH2(NEt2)2's C bonded to 2 H, N and C", "eV": {"r²SCAN": 0.05, "HSE06": 0.06, "PBEsol": 0.02}, "initial-state_part_in_r²SCAN_eV": 0.68, "final-state_part_in_r²SCAN_eV": -0.63}], "in_r²SCAN": {"bader_charge_without_and_with_the_hole_e": [0.37, -0.72], "species'_gain_of_bader_electrons_with_the_hole": 0.1, "range_of_the_like_atoms'_initial-state_shifts_from_this_one_eV": [0.0, 0.13], "correction_for_the_hole's_images_already_included_eV": 2.4}}, {"line": "N 1s", "atom": "N4", "which_is": "N in C4H12NSi, bonded to 2 C and Si", "atoms_like_it_with_itself": 1, "bond_lengths_ang": {"C": [1.47, 1.47], "Si": [1.75]}, "hydrogen_bonds": ["accepted from O, 1.76 Å from the H"], "height_over_the_clean_face's_outermost_heavy_atom_ang": 0.9, "binding_energy_eV": {"r²SCAN": 404.2, "HSE06": 404.23, "PBEsol": 404.35}, "shifts": [{"from": "free SiH2(NEt2)2's N bonded to 2 C and Si", "eV": {"r²SCAN": 0.66, "HSE06": 0.66, "PBEsol": 0.64}, "initial-state_part_in_r²SCAN_eV": 1.3, "final-state_part_in_r²SCAN_eV": -0.64}], "in_r²SCAN": {"bader_charge_without_and_with_the_hole_e": [-1.53, -1.32], "species'_gain_of_bader_electrons_with_the_hole": 0.13, "correction_for_the_hole's_images_already_included_eV": 2.4}}, {"line": "C 1s", "atom": "C5", "which_is": "C in C4H10N, bonded to 3 H and C", "atoms_like_it_with_itself": 2, "bond_lengths_ang": {"H": [1.09, 1.09, 1.09], "C": [1.52]}, "height_over_the_clean_face's_outermost_heavy_atom_ang": 0.4, "binding_energy_eV": {"r²SCAN": 290.22, "HSE06": 290.25, "PBEsol": 290.21}, "shifts": [{"from": "free SiH2(NEt2)2's C bonded to 3 H and C", "eV": {"r²SCAN": 0.02, "HSE06": 0.04, "PBEsol": -0.02}, "initial-state_part_in_r²SCAN_eV": 0.66, "final-state_part_in_r²SCAN_eV": -0.64}], "in_r²SCAN": {"bader_charge_without_and_with_the_hole_e": [0.0, -1.09], "species'_gain_of_bader_electrons_with_the_hole": 0.07, "correction_for_the_hole's_images_already_included_eV": 2.34}}, {"line": "C 1s", "atom": "C6", "which_is": "C in C4H12NSi, bonded to 2 H, N and C", "atoms_like_it_with_itself": 2, "bond_lengths_ang": {"H": [1.09, 1.1], "N": [1.47], "C": [1.52]}, "height_over_the_clean_face's_outermost_heavy_atom_ang": 1.0, "binding_energy_eV": {"r²SCAN": 291.39, "HSE06": 291.43, "PBEsol": 291.38}, "shifts": [{"from": "free SiH2(NEt2)2's C bonded to 2 H, N and C", "eV": {"r²SCAN": 0.23, "HSE06": 0.23, "PBEsol": 0.2}, "initial-state_part_in_r²SCAN_eV": 0.89, "final-state_part_in_r²SCAN_eV": -0.66}], "in_r²SCAN": {"bader_charge_without_and_with_the_hole_e": [0.35, -0.76], "species'_gain_of_bader_electrons_with_the_hole": 0.08, "range_of_the_like_atoms'_initial-state_shifts_from_this_one_eV": [0.0, 0.11], "correction_for_the_hole's_images_already_included_eV": 2.42}}, {"line": "C 1s", "atom": "C7", "which_is": "C in C4H12NSi, bonded to 3 H and C", "atoms_like_it_with_itself": 2, "bond_lengths_ang": {"H": [1.09, 1.09, 1.09], "C": [1.52]}, "height_over_the_clean_face's_outermost_heavy_atom_ang": 1.9, "binding_energy_eV": {"r²SCAN": 290.49, "HSE06": 290.5, "PBEsol": 290.47}, "shifts": [{"from": "free SiH2(NEt2)2's C bonded to 3 H and C", "eV": {"r²SCAN": 0.29, "HSE06": 0.29, "PBEsol": 0.24}, "initial-state_part_in_r²SCAN_eV": 0.83, "final-state_part_in_r²SCAN_eV": -0.54}], "in_r²SCAN": {"bader_charge_without_and_with_the_hole_e": [0.0, -1.12], "species'_gain_of_bader_electrons_with_the_hole": 0.07, "range_of_the_like_atoms'_initial-state_shifts_from_this_one_eV": [0.0, 0.07], "correction_for_the_hole's_images_already_included_eV": 2.48}}, {"line": "Si 2p3/2", "atom": "Si8", "which_is": "surface Si bonded to 3 O, and to N of the species", "atoms_like_it_with_itself": 1, "bond_lengths_ang": {"O": [1.63, 1.63, 1.65], "species N": [1.68]}, "height_over_the_clean_face's_outermost_heavy_atom_ang": -1.4, "binding_energy_eV": {"r²SCAN": 108.11, "HSE06": 108.16, "PBEsol": 107.9}, "shifts": [{"from": "the substrate's own line", "eV": {"r²SCAN": -0.71, "HSE06": -0.69, "PBEsol": -0.67}, "initial-state_part_in_r²SCAN_eV": -0.52, "final-state_part_in_r²SCAN_eV": -0.19}], "in_r²SCAN": {"bader_charge_without_and_with_the_hole_e": [3.2, 3.38], "correction_for_the_hole's_images_already_included_eV": 2.24}}, {"line": "O 1s", "atom": "O9", "which_is": "surface O bonded to Si, and to Si of the species", "atoms_like_it_with_itself": 1, "bond_lengths_ang": {"Si": [1.61], "species Si": [1.62]}, "height_over_the_clean_face's_outermost_heavy_atom_ang": -0.9, "binding_energy_eV": {"r²SCAN": 537.86, "HSE06": 537.8, "PBEsol": 537.85}, "shifts": [{"from": "the substrate's own line", "eV": {"r²SCAN": -0.3, "HSE06": -0.36, "PBEsol": -0.32}, "initial-state_part_in_r²SCAN_eV": -0.12, "final-state_part_in_r²SCAN_eV": -0.18}], "in_r²SCAN": {"bader_charge_without_and_with_the_hole_e": [-1.63, -0.91], "correction_for_the_hole's_images_already_included_eV": 2.27}}], "agreement_of_the_functionals": {"shifts_whose_sign_they_agree_on": 8, "shifts_whose_sign_they_disagree_on": 0, "other_shifts_within_0.1_eV_of_zero_in_one_or_more": 2, "their_mean_span": "0.05 eV, or 10% of the shifts' mean size"}, "clean_face's_top_atoms'_binding_energies_in_r²SCAN_eV": ["O bonded to H and Si, 0.3 Å deep: 538.64", "Si bonded to 4 O, 1.1 Å deep: 109.34", "O bonded to 2 Si, 1.6 Å deep: 537.91"], "structure": {"about": "In Å, with z along the outward normal. The atoms with lines are numbered, and the rest of the species and the slab's nearest atoms follow.", "cell_ang": [[12.048, 0.0, 0.0], [-0.184, 12.041, 0.0], [0.0, 0.0, 23.0]], "atoms": ["Si1 0.00 0.00 0.00", "N2 2.73 3.18 0.33", "C3 2.34 4.23 1.27", "N4 -0.80 -1.08 1.11", "C5 5.19 2.90 0.62", "C6 -2.27 -1.04 1.21", "C7 -2.82 0.04 2.12", "Si8 1.99 3.10 -1.18", "O9 -1.07 1.04 -0.63", "H 0.61 -0.79 -1.09", "H 1.04 0.75 0.75", "C 1.34 3.75 2.31", "C 3.80 2.30 0.77", "H 0.41 3.43 1.82", "H 1.72 2.91 2.88", "H 1.09 4.55 3.01", "H 1.93 5.08 0.72", "H 3.24 4.62 1.76", "H 3.62 2.03 1.82", "H 3.74 1.36 0.21", "H 5.96 2.21 0.96", "H 5.29 3.82 1.20", "H 5.39 3.15 -0.42", "C -0.14 -1.32 2.41", "C 1.24 -1.94 2.24", "H -2.47 1.03 1.81", "H -2.53 -0.11 3.16", "H -3.91 0.05 2.08", "H -2.60 -2.03 1.56", "H -2.67 -0.93 0.20", "H -0.06 -0.39 2.99", "H -0.77 -2.00 2.98", "H 1.18 -2.92 1.76", "H 1.91 -1.31 1.64", "H 1.71 -2.07 3.22", "Si -2.24 1.99 -1.20", "O 2.56 4.15 -2.28", "O 0.44 3.60 -1.01", "O 2.20 1.58 -1.78", "H -0.76 -2.66 0.32", "O -3.66 1.32 -0.73", "O 1.62 -3.90 -0.63", "O -2.23 1.88 -2.86", "O -2.03 3.52 -0.64", "O -5.49 1.74 -2.42", "O -0.93 -3.59 0.03", "O -0.38 6.06 -0.54", "O -0.13 0.44 -3.54", "O 3.93 -4.77 0.08", "O 3.86 -2.15 -0.38", "O 4.08 -0.36 -2.20", "O 0.84 -1.93 -3.87", "Si 2.24 4.61 -3.78", "Si 3.20 0.85 -2.83", "Si -4.74 0.53 -1.66", "O -3.92 -0.47 -2.65", "O -5.83 -0.38 -0.80", "Si -0.83 4.58 -1.11", "O -6.36 4.12 -3.46"]}, "run_times": ["the ground state of a slab in VASP, in PBEsol and then r²SCAN and then HSE06, with its answer to a field (128 atoms): 935 s on 16 vCPUs (AMD EPYC).", "a core hole of a slab in VASP, in PBEsol and then r²SCAN and then HSE06, 9 runs (128 atoms): 412 to 957 s each on 16 vCPUs (AMD EPYC, Intel Xeon)."]}